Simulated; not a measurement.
{"formula": "CaIn2Te4", "space_group": "I422", "property": "refractive index and optical absorption", "method": {"name": "r²SCAN+rVV10 by independent particles, moved to HSE06's gap, without excitons, local fields, phonons or spin–orbit coupling", "program": "dft", "known_error": "In our tests on 54 crystals with direct gaps over 1.2 eV, it missed the refractive index measured below the gap by 3% on average, while Abbe numbers were about a quarter too high, and absorption near the edge was often only half the measured."}, "notes": ["If p, d or f levels of Te form a band edge, spin–orbit coupling mixes them, which can brighten a weak or forbidden transition, though not one that parity forbids, and can shrink the spread between polarisations.", "The onsets share the error of HSE06's gap. In our tests on 150 semiconductors to which it gave 1 to 4 eV, HSE06 missed the measured gap by 0.3 eV on average, and was up to about 1 eV too narrow in ionic ones.", "Coordinates of k are in the reciprocal axes of the conventional cell.", "The remaining notes are on the crystal's structure and ground state.", "Without spin–orbit coupling, a narrow gap in r²SCAN+rVV10 of a compound of Sb, Te, Hg or Tl can be too wide as well as too narrow.", "With spin–orbit coupling a gap in r²SCAN+rVV10 is usually too narrow, so it needn't be nearer the real one than the gap without."], "caution": "Some of these results are doubtful; see the notes after them.", "values": {"refractive_index_at_long_wavelengths": 2.99, "electronic_permittivity": 8.94, "refractive_index_at_589_nm": 3.61, "refractive_index_at_589_nm_by_polarisation": {"across c": 3.42, "along c": 3.95}, "birefringence_at_long_wavelengths": 0.353, "birefringence_at_589_nm": 0.532, "abbe_number": null, "onset_of_direct_absorption_at_1_per_μm_eV": 2.16, "onset_above_band_gap_eV": 0.79, "onset_of_direct_absorption_at_10_per_μm_eV": 2.47, "direct_absorption_at_589_nm_per_μm": 0.76, "efficiency_of_an_ideal_solar_cell_0.5_μm_thick_by_direct_absorption_percent": 12.5}, "structure": {"cell": {"a": 8.174, "c": 7.059}, "sites": [["Ca", "2a", 0, 0, 0], ["In", "4c", 0, 0.5, 0], ["Te", "8j", 0.3109, 0.8109, 0.25]], "relaxed_in": "r²SCAN+rVV10", "starting_structure": "a calculated one from the Materials Project"}, "ground_state": {"method": "r²SCAN+rVV10", "program": "dft", "energy_above_hull_meV_per_atom": 65, "magnetic_order": "none"}, "notes_on_the_results": {"notes": ["Every transition is moved up by 0.45 eV, which makes the least direct gap 1.65 eV, as in HSE06. The band gap in HSE06 is 1.37 eV, and without phonons nothing is absorbed between the two.", "The transition across r²SCAN+rVV10's least direct gap, at the zone-boundary point k = (1, 0, 0), is forbidden or nearly so: its Kane energy 2|p|²/m is under 0.01 eV. The first transition at that point whose mean Kane energy is 1 eV or more lies 0.51 eV higher.", "Direct absorption that is under 1 per μm, but can still matter in a thick piece, begins at the least direct gap of 1.65 eV.", "Some polarisation reaches 1 per μm at 2.04 eV, and at 2.19 eV all of them do, a spread of 0.14 eV. By axis, it is first reached at 2.19 eV across c and 2.04 eV along c.", "Up to 9 eV, the mean ε₂, smoothed by 0.1 eV, has a peak of 13 at 3.4 eV.", "Light of 589 nm lies above the direct gap, so the index there is the real part of a complex one, which we haven't tested and which can change fast with the wavelength. The mean index rises by 0.9647 from 656 to 486 nm, for an Abbe number of 2.7, which doesn't count, since the crystal absorbs at or near those wavelengths.", "Sunlight (AM1.5G) offers 34.0 mA/cm² above the band gap of 1.37 eV, of which a film 500 nm thick on a mirror, with no reflection at its front, absorbs 12.9 by direct transitions. With only the radiative loss of a perfect absorber with that gap, a film's efficiency would be 12.5%.", "Spin–orbit coupling, which is left out, narrows the band gap by 0.18 eV, but hardly changes the least direct one.", "The remaining notes are on the crystal's structure and ground state.", "Another structure of this formula, one built by analogy with a form of SrIn₂Te₄, in space group Cccm, lies 31 meV per atom below the crystal."]}, "run_times": {"this_property": ["HSE06 single point with band energies (7 atoms, 4×4×4 k-mesh, bands at 5 k-points): 24 s on 16 vCPUs (AMD EPYC).", "r²SCAN+rVV10 single point with independent-particle optics (7 atoms, 4×4×4 k-mesh, 96 bands, k·p interpolation between the k-points): 65 s on 4 vCPUs (AMD EPYC).", "r²SCAN+rVV10 single point with independent-particle optics (7 atoms, 4×4×4 k-mesh, 1 k-point for the optics, 18 empty bands): 18 s on 4 vCPUs (AMD EPYC).", "Together these used 12 vCPU-minutes."]}}